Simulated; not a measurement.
{"material": "amorphous SiO₂/largely crystalline HfO₂ with an oxide layer of 50% Ca and 50% Na", "family": "dipole layers between amorphous silica and largely crystalline hafnia", "design": {"dopant": "Na", "codopant": "Ca", "share": 50}, "added_cations_1e14_per_cm2": {"Ca": 3.63, "Na": 3.63}, "method": "Learned potentials made this structure. NEP89 quenched the two films, and PET-MAD relaxed them, and then, with every mass set to 25 u, melted the middle of the stack at 5000 K, held it at 3200 K for 4.5 ps, cooled it to 1400 K in 9 ps and then to 100 K, and relaxed it. r²SCAN at 500 eV (PAW, Γ point, dipole correction) then relaxed it for up to 12 steps, towards 0.12 eV/Å. Atoms tagged 0 stayed where the potentials put them, and those tagged 2 moved as one body. The undoped stacks' and crystalline oxides' values were calculated beforehand in the DFT code, with the same PAW files. A threshold shift is the vacuum step of a blank, which is the same stack with a layer of HfO₂, less this stack's.", "check_against_measurements": "This method missed its check: for six elements, differences between mean shifts were 0.32 V off, where 0.25 was allowed and predicting no change gives 0.44. That supports a large change's direction, and not its size. The other quantities are unchecked. No measured shift was compared for Ca. No measured shift was compared for Na.", "limits": "There is no silicon channel, gate metal or fixed charge, and the layer was put at the interface by hand. The potentials have no explicit long-range electrostatics. PET-MAD's energies favour large dipoles more than r²SCAN's do, so it probably exaggerates differences between layers. The slab's free faces can set its gap. The melt's height is fixed by an assumed volume for each oxide, which the added thickness mostly repeats.", "note": "This is one small glass. Its step scatters from glass to glass by 0.6 to 1.2 V, depending on the layer, so only the mean of many is a prediction. A state's shares are as the DFT code divides it among the atoms, and another division would give other shares.", "zero_of_the_shifts": "The blank only adds HfO₂ to HfO₂, which should shift nothing, yet its vacuum step lies 0.26 ± 0.05 V from that of the stack with no layer, for an unknown cause. So the zero of these shifts is unsure by about that much, and those from the blank were mostly more negative than the measured ones.", "threshold_shift_of_all_cells_V": {"mean": -1.185, "standard_error": 0.087, "cells": 128, "mean_from_the_stack_with_no_layer": -0.92}, "r2SCAN": {"vacuum_step_hafnia_less_silica_eV": -1.163, "slab_gap_eV": 4.019, "highest_filled_state_shares": {"O": 0.94, "Si": 0.04, "Hf": 0.01, "Na": 0.0, "Ca": 0.01}, "lowest_empty_state_shares": {"O": 0.41, "Si": 0.0, "Hf": 0.57, "Na": 0.0, "Ca": 0.01}, "threshold_shift_V": -0.463, "largest_force_left_eV_per_angstrom": 0.106, "dopants": {"Ca": {"effective_coordination_number": 4.68, "oxygen_bond_angstrom": 2.316, "share_of_its_oxygens_on_Si": 0.61, "share_of_its_oxygens_on_Hf": 0.56}, "Na": {"effective_coordination_number": 5.18, "oxygen_bond_angstrom": 2.519, "share_of_its_oxygens_on_Si": 0.53, "share_of_its_oxygens_on_Hf": 0.47}}, "Si_O_Si_bridges": 42, "oxygens_on_one_Si": 12, "O_O_bonds": 0}, "structure_from_the_learned_potentials": {"cell_angstrom": [10.5, 10.5, 29.0], "elements": "O Si O O O O O O O O O O O Si Si Si O O Si Si O O O O Si Si O Si Si O Si O Si O O O O Si O Si Si O O O Si O O O O O Si O O O O O O O Si O Si O Si O O Si Si Si Si O O O O Hf O O O Hf O O O Hf O O Hf O O Hf Hf O O Hf O O O O Hf O O O O Hf Hf O Hf O Hf Hf O Hf O O O Hf O O Hf O O Hf O O O Hf Hf O Hf O O O O Hf Hf O O Hf O O O O O Hf O O Na O Ca Na Ca O Ca Ca Na O O Na O O", "tags": "10011000111011110011001000001110011011000111110101101001111000011100110012112122211122112221111112212122222121121222112122112111221221122111222111111111111111", "positions_angstrom": [[7.711, 9.363, 12.31], [8.002, 7.991, 6.353], [7.133, 3.147, 7.724], [7.872, 6.545, 9.806], [1.633, 6.312, 11.113], [8.863, 3.274, 5.816], [6.727, 7.056, 5.966], [1.797, 2.548, 8.803], [5.03, 3.747, 12.756], [3.746, 5.976, 12.584], [3.261, 4.248, 10.748], [3.029, 1.208, 6.889], [10.379, 9.934, 12.28], [6.247, 9.982, 12.069], [6.472, 4.007, 13.613], [2.094, 5.982, 12.685], [7.755, 9.486, 5.691], [6.931, 1.698, 5.467], [4.489, 4.857, 11.687], [4.493, 9.767, 14.417], [6.109, 5.636, 8.099], [7.339, 0.576, 7.827], [0.593, 4.266, 9.981], [2.779, 5.827, 8.704], [5.842, 5.8, 6.512], [6.678, 1.872, 8.594], [9.803, 2.257, 8.272], [6.895, 0.259, 6.268], [4.554, 9.018, 9.844], [1.385, 4.632, 13.12], [5.268, 7.451, 16.105], [10.271, 7.116, 8.484], [10.006, 3.238, 6.953], [3.107, 10.466, 14.078], [5.378, 8.139, 17.576], [5.298, 10.439, 6.271], [5.71, 5.339, 10.735], [7.364, 2.038, 11.714], [10.113, 4.796, 7.399], [2.876, 5.554, 7.105], [8.895, 7.682, 9.142], [7.117, 2.141, 10.116], [7.522, 3.472, 12.434], [5.781, 9.878, 10.536], [9.184, 8.767, 11.982], [0.386, 1.679, 10.789], [8.03, 8.326, 7.937], [6.565, 3.052, 14.964], [1.516, 6.285, 6.52], [5.211, 9.247, 13.062], [10.309, 1.106, 12.238], [4.183, 9.732, 8.436], [6.243, 1.088, 12.398], [0.881, 2.665, 6.304], [4.234, 6.1, 6.381], [9.314, 8.642, 10.346], [1.844, 7.274, 13.64], [3.288, 8.899, 10.75], [2.05, 5.146, 10.048], [3.01, 3.944, 6.911], [10.464, 6.344, 7.06], [6.355, 4.455, 5.696], [4.367, 0.51, 7.474], [8.918, 4.466, 15.776], [8.75, 1.336, 12.031], [6.24, 6.314, 9.551], [2.219, 2.569, 7.223], [7.271, 3.165, 6.111], [0.39, 2.662, 9.522], [5.336, 7.62, 9.516], [9.401, 7.14, 6.054], [5.075, 1.674, 8.377], [7.297, 7.465, 19.906], [9.15, 10.141, 23.105], [3.873, 7.241, 19.896], [6.744, 10.043, 19.124], [5.65, 8.678, 21.712], [7.628, 3.653, 16.986], [2.15, 0.901, 21.525], [2.151, 3.426, 21.714], [7.401, 0.935, 23.481], [5.525, 8.448, 19.474], [3.681, 2.882, 15.295], [0.744, 8.624, 15.889], [7.399, 7.559, 22.002], [3.899, 6.186, 23.473], [9.145, 7.515, 17.606], [3.361, 4.309, 16.644], [2.151, 10.143, 23.107], [3.901, 8.994, 23.533], [9.148, 0.895, 21.522], [5.668, 1.207, 19.218], [7.355, 2.183, 19.908], [9.317, 10.211, 18.087], [3.953, 2.248, 19.946], [4.195, 9.998, 19.782], [9.042, 1.222, 19.269], [3.901, 0.935, 23.477], [2.151, 8.676, 21.714], [4.166, 1.102, 17.728], [5.651, 6.152, 21.52], [2.234, 7.303, 15.656], [3.9, 2.31, 22.006], [9.15, 3.421, 21.717], [5.65, 4.895, 23.102], [7.397, 3.745, 23.532], [3.899, 7.562, 22.004], [8.898, 6.382, 19.183], [7.399, 8.993, 23.528], [0.698, 3.47, 18.429], [4.105, 8.379, 15.283], [0.402, 3.742, 23.532], [9.318, 2.75, 17.965], [5.651, 10.144, 23.105], [9.152, 8.672, 21.714], [0.398, 6.183, 23.482], [0.308, 8.738, 17.84], [2.041, 7.456, 17.738], [9.154, 6.145, 21.521], [2.727, 0.684, 19.359], [2.145, 6.15, 21.523], [3.901, 3.745, 23.531], [7.681, 5.012, 18.443], [2.05, 6.373, 19.382], [0.4, 7.556, 22.007], [1.549, 2.936, 16.788], [5.199, 1.905, 16.119], [0.152, 5.235, 19.115], [0.401, 8.992, 23.533], [7.4, 6.186, 23.473], [1.812, 5.404, 15.817], [2.15, 4.894, 23.105], [7.399, 2.308, 22.007], [0.387, 7.659, 19.796], [6.898, 1.597, 17.378], [0.401, 2.307, 22.006], [5.65, 3.428, 21.711], [6.726, 7.732, 15.555], [5.325, 3.724, 17.302], [0.509, 1.972, 19.79], [5.653, 0.902, 21.525], [9.15, 4.893, 23.105], [0.398, 0.933, 23.477], [1.516, 10.331, 18.125], [1.667, 0.633, 15.737], [6.796, 5.511, 13.863], [7.35, 9.57, 16.926], [2.843, 2.549, 13.104], [2.088, 9.178, 12.427], [0.549, 1.735, 13.49], [8.443, 6.579, 14.772], [0.4, 3.705, 14.86], [5.567, 4.727, 19.568], [4.298, 6.146, 16.192], [9.412, 7.421, 12.782], [9.294, 5.436, 11.57], [2.617, 4.589, 18.588], [5.568, 0.052, 15.341]]}, "structure_after_r2SCAN": {"cell_angstrom": [10.5, 10.5, 29.0], "elements": "O Si O O O O O O O O O O O Si Si Si O O Si Si O O O O Si Si O Si Si O Si O Si O O O O Si O Si Si O O O Si O O O O O Si O O O O O O O Si O Si O Si O O Si Si Si Si O O O O Hf O O O Hf O O O Hf O O Hf O O Hf Hf O O Hf O O O O Hf O O O O Hf Hf O Hf O Hf Hf O Hf O O O Hf O O Hf O O Hf O O O Hf Hf O Hf O O O O Hf Hf O O Hf O O O O O Hf O O Na O Ca Na Ca O Ca Ca Na O O Na O O", "tags": "10011000111011110011001000001110011011000111110101101001111000011100110012112122211122112221111112212122222121121222112122112111221221122111222111111111111111", "positions_angstrom": [[7.649, 9.521, 12.304], [8.002, 7.991, 6.353], [7.133, 3.147, 7.724], [7.894, 6.529, 9.807], [1.507, 6.443, 10.967], [8.863, 3.274, 5.816], [6.727, 7.056, 5.966], [1.797, 2.548, 8.803], [4.894, 3.889, 12.699], [3.593, 6.124, 12.505], [3.128, 4.314, 10.766], [3.029, 1.208, 6.889], [10.281, 10.093, 12.255], [6.185, 10.149, 12.054], [6.319, 4.27, 13.5], [1.947, 6.236, 12.565], [7.755, 9.486, 5.691], [6.931, 1.698, 5.467], [4.356, 4.993, 11.64], [4.302, 10.148, 14.294], [6.109, 5.636, 8.099], [7.339, 0.576, 7.827], [0.547, 4.301, 9.93], [2.779, 5.827, 8.704], [5.842, 5.8, 6.512], [6.678, 1.872, 8.594], [9.803, 2.257, 8.272], [6.895, 0.259, 6.268], [4.595, 9.034, 9.83], [1.132, 4.945, 13.016], [4.9, 7.849, 15.978], [10.271, 7.116, 8.484], [10.006, 3.238, 6.953], [2.993, 10.899, 13.795], [5.031, 8.559, 17.432], [5.298, 10.439, 6.271], [5.587, 5.429, 10.686], [7.293, 2.216, 11.706], [10.113, 4.796, 7.399], [2.876, 5.554, 7.105], [8.895, 7.682, 9.142], [7.108, 2.21, 10.101], [7.399, 3.671, 12.386], [5.73, 10.002, 10.527], [9.114, 8.905, 11.949], [0.368, 1.749, 10.806], [8.03, 8.326, 7.937], [6.36, 3.4, 14.895], [1.516, 6.285, 6.52], [5.115, 9.486, 13.058], [10.224, 1.264, 12.258], [4.183, 9.732, 8.436], [6.182, 1.253, 12.377], [0.881, 2.665, 6.304], [4.234, 6.1, 6.381], [9.26, 8.71, 10.32], [1.737, 7.596, 13.432], [3.334, 8.802, 10.72], [1.967, 5.209, 10.01], [3.01, 3.944, 6.911], [10.464, 6.344, 7.06], [6.355, 4.455, 5.696], [4.367, 0.51, 7.474], [8.637, 4.88, 15.641], [8.684, 1.557, 12.071], [6.259, 6.344, 9.535], [2.219, 2.569, 7.223], [7.271, 3.165, 6.111], [0.379, 2.691, 9.507], [5.475, 7.72, 9.462], [9.401, 7.14, 6.054], [5.075, 1.674, 8.377], [6.894, 7.972, 19.727], [8.726, 10.659, 22.925], [3.446, 7.77, 19.723], [6.364, 10.534, 18.977], [5.226, 9.196, 21.532], [7.31, 4.108, 16.84], [1.726, 1.419, 21.345], [1.727, 3.944, 21.533], [6.977, 1.453, 23.301], [5.113, 8.952, 19.315], [3.348, 3.29, 15.165], [0.4, 9.032, 15.661], [6.975, 8.077, 21.822], [3.474, 6.704, 23.293], [8.746, 8.038, 17.4], [2.998, 4.71, 16.526], [1.727, 10.661, 22.926], [3.477, 9.511, 23.353], [8.724, 1.413, 21.342], [5.272, 1.697, 19.062], [6.942, 2.711, 19.741], [8.972, 10.698, 17.907], [3.539, 2.751, 19.753], [3.789, 10.512, 19.604], [8.603, 1.691, 19.086], [3.476, 1.453, 23.296], [1.726, 9.194, 21.534], [3.794, 1.574, 17.546], [5.227, 6.67, 21.34], [1.885, 7.698, 15.488], [3.476, 2.828, 21.826], [8.726, 3.939, 21.537], [5.226, 5.413, 22.922], [6.973, 4.263, 23.352], [3.475, 8.08, 21.823], [8.506, 6.915, 18.996], [6.975, 9.511, 23.348], [0.301, 3.96, 18.285], [3.762, 8.827, 15.176], [-0.022, 4.26, 23.352], [8.943, 3.214, 17.804], [5.227, 10.662, 22.925], [8.728, 9.19, 21.534], [-0.026, 6.701, 23.302], [-0.041, 9.221, 17.614], [1.666, 7.921, 17.552], [8.73, 6.663, 21.341], [2.322, 1.191, 19.164], [1.72, 6.668, 21.343], [3.477, 4.263, 23.351], [7.321, 5.534, 18.239], [1.64, 6.867, 19.21], [-0.024, 8.074, 21.827], [1.219, 3.346, 16.703], [4.883, 2.33, 15.98], [-0.258, 5.739, 18.932], [-0.023, 9.51, 23.353], [6.976, 6.704, 23.293], [1.44, 5.809, 15.675], [1.726, 5.412, 22.925], [6.975, 2.826, 21.827], [-0.022, 8.173, 19.594], [6.542, 2.066, 17.282], [-0.023, 2.825, 21.826], [5.226, 3.945, 21.531], [6.359, 8.053, 15.412], [4.959, 4.168, 17.142], [0.085, 2.456, 19.621], [5.229, 1.419, 21.344], [8.726, 5.411, 22.925], [-0.026, 1.451, 23.297], [1.17, 10.8, 17.895], [1.483, 1.053, 15.547], [6.562, 5.8, 13.663], [7.046, 9.91, 16.809], [2.649, 2.795, 13.018], [2.059, 9.482, 12.215], [0.428, 1.943, 13.501], [8.124, 6.939, 14.642], [0.114, 4.046, 14.748], [5.198, 5.233, 19.375], [3.901, 6.57, 16.06], [9.331, 7.568, 12.756], [9.517, 5.579, 11.558], [2.216, 5.082, 18.448], [5.314, 0.452, 15.261]]}, "run_times": ["melt and quench of 2 cells with the learned potential PET-MAD, 64 runs (158 atoms): 2,185 to 5,118 s each on 4 vCPUs (AMD EPYC, Intel Xeon).", "r²SCAN relaxation, 128 runs (158 atoms): 114 to 1,376 s each on 16 vCPUs (AMD EPYC, Intel Xeon).", "HSE06 single point, 4 runs (158 atoms): 381 to 628 s each on 16 vCPUs (AMD EPYC)."]}